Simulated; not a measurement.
{"formula": "Mg3Au2Ge", "space_group": "P4/mmm", "property": "electric field gradients and quadrupole couplings", "method": {"name": "r²SCAN", "program": "dft", "known_error": "These runs use's own PAW data, which differ from the ground state's."}, "notes": ["The gradients are for atoms at rest. Vzz is the tensor's principal value of largest size. A coupling is the size of eQVzz/h, for the isotope's tabulated quadrupole moment Q (Stone, IAEA, INDC(NDS)-0833, 2021). A site's number counts its element's sites in the structure's order.", "Spin–orbit coupling is left out, which can move the gradients at and beside Au. In our tests it moved some heavy elements' by next to nothing, and Bi's in Bi₂Se₃ by over half."], "caution": "Some of these results are doubtful; see the notes after them.", "values": {"sites": {"Mg1": {"Vzz_1e21_V_per_m2": 0.1, "asymmetry": 0.0, "isotope": "25Mg", "quadrupole_coupling_size_MHz": 0.502, "highest_NQR_line_MHz": 0.15}, "Mg2": {"Vzz_1e21_V_per_m2": -0.03}, "Au": {"Vzz_1e21_V_per_m2": 1.92, "asymmetry": 0.0, "Vzz_axis": "along c", "isotope": "197Au", "quadrupole_coupling_size_MHz": 25.4, "highest_NQR_line_MHz": 12.7}, "Ge": {"Vzz_1e21_V_per_m2": -2.14, "asymmetry": 0.0, "isotope": "73Ge", "quadrupole_coupling_size_MHz": 10.2, "highest_NQR_line_MHz": 1.69}}}, "structure": {"cell": {"a": 3.295, "c": 9.924}, "sites": [["Mg", "1a", 0, 0, 0], ["Mg", "2g", 0, 0, 0.3251], ["Au", "2h", 0.5, 0.5, 0.1632], ["Ge", "1d", 0.5, 0.5, 0.5]], "relaxed_in": "r²SCAN", "starting_structure": "a calculated one from the Alexandria database"}, "ground_state": {"method": "r²SCAN", "program": "dft", "energy_above_hull_meV_per_atom": 78, "magnetic_order": "none"}, "notes_on_the_results": {"notes": ["By Löwdin's projections in the DFT code, Au's d orbitals hold 9.82 electrons, and dxy + dx²−y² − (dxz + dyz)/2 − dz² is +0.01, with z along the axis of Vzz. These counts move charge from anions to cations, so they compare only between sites with like neighbours, and to about 0.03 electron. A positive imbalance makes Vzz more positive, but uneven p orbitals, which aren't counted, often outweigh it.", "The gradient at Au is less sure than the known error says. Those of linear gold(I) were 11 to 38% too small, and those of square-planar gold(III) up to 1.9 mm/s off, most of all where the measured one is near zero.", "At Mg1, Mg2 and Ge, a coarser mesh of k-points may change the gradient by up to a quarter, or by 0.04 × 10²¹ V/m² where it is small.", "At Mg2 the asymmetry comes out as 0.00, and 25Mg's coupling and highest NQR line as 0.15 and 0.045 MHz. Only Vzz is given as a value, and it shows only that the gradient is near zero, since in a metal so small a one may be mostly the k-mesh's noise."]}, "run_times": {"this_property": ["r²SCAN single point with electric field gradients (6 atoms, 3,888 k-points): 1.7 min on 4 vCPUs (Intel Xeon).", "r²SCAN single point with electric field gradients on a coarser k-mesh as a check (6 atoms, 1,800 k-points): 26 s on 4 vCPUs (Intel Xeon).", "r²SCAN single point (6 atoms, 864 k-points): 16 s on 4 vCPUs (AMD EPYC).", "Together these used 9.7 vCPU-minutes."]}}